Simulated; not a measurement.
{"formula": "Ca2Pt3InSi4", "space_group": "P-4m2", "property": "Bader charges", "method": {"name": "r²SCAN, with Bader's analysis of the density", "program": "our DFT code", "known_error": "In our tests on over 100 crystals, our DFT code's and VASP's mean charges of an element differed by 0.01 e in the median, and by about 0.3 e at most, in perchlorates, where our DFT code's match a calculation with all the electrons."}, "notes": ["Sites are numbered by element in the order of the structure's list, and are given only where an element's atoms differ by 0.05 e or more.", "A Bader charge is not an oxidation state: in a salt it's usually smaller, and in an alloy it also counts how the atoms share the space.", "Our own script averages the atoms' charges, and gives any maximum of the density on a bond between two like atoms of a non-metal or metalloid to those atoms.", "Electrons between the atoms, as in an electride, count as an atom's unless the density has a maximum there.", "The values leave out spin–orbit coupling."], "structure": {"cell": {"a": 4.196, "c": 10.372}, "sites": [["Ca", "2g", 0, 0.5, 0.2596], ["Pt", "1a", 0, 0, 0], ["Pt", "2g", 0, 0.5, 0.6183], ["In", "1b", 0.5, 0.5, 0], ["Si", "1c", 0.5, 0.5, 0.5], ["Si", "1d", 0, 0, 0.5], ["Si", "2g", 0, 0.5, 0.847]], "relaxed_in": "r²SCAN", "starting_structure": "a calculated one from the Alexandria database"}, "values": {"mean_charges_e": {"Ca": 1.42, "Pt": -1.84, "In": 0.39, "Si": 0.57}, "charges_of_unlike_sites_e": {"Pt1": -1.23, "Pt2": -2.14, "Si1": 1.08, "Si2": 1.05, "Si3": 0.07}, "mean_basin_volumes_Å3": {"Ca": 13.2, "Pt": 26.2, "In": 18.6, "Si": 14.8}}, "ground_state": {"method": "r²SCAN", "program": "our DFT code", "energy_above_hull_meV_per_atom": 44, "magnetic_order": "none"}, "run_times": {"this_property": ["Our DFT code, r²SCAN single point with Bader charges (10 atoms, 486 k-points): 40 s on 4 vCPUs (Intel Xeon)."]}}